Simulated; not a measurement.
{"formula": "CeRu2Si2", "space_group": "I4/mmm", "property": "relaxed structure and ground state", "method": {"name": "SCAN", "program": "VASP 6.6.1", "in_general": "The crystal is relaxed with density functional theory in VASP, a plane-wave PAW code, using SCAN, a meta-GGA functional, with spin. DFT starts from a learned potential's guess (PET-MAD or PET-OMat) where that lies near the starting structure, and from the starting structure too where the guess goes far. A few collinear magnetic orders are tried wherever a moment survives, and the relaxation keeps the starting symmetry unless such an order lowers it. All this is at 0 K, for perfectly ordered crystals, without zero-point energy, spin–orbit coupling, a Hubbard U or long-range dispersion forces. VASP gives the energies, forces and stresses, and our own optimiser moves the atoms and the cell, with the stress corrected for the finite cutoff."}, "notes": ["Ce's 4f electrons are in the valence. Functionals often place such levels poorly, and we haven't tested SCAN on them."], "structure": {"cell": {"a": 4.18, "c": 9.63}, "sites": [["Ce", "2a", 0, 0, 0], ["Ru", "4d", 0, 0.5, 0.25], ["Si", "4e", 0, 0, 0.3652]], "relaxed_in": "SCAN", "starting_structure": "a measured one from the Crystallography Open Database", "before_relaxation": {"space_group": "I4/mmm", "cell": {"a": 4.185, "c": 9.794}, "sites": [["Ce", "2a", 0, 0, 0], ["Ru", "4d", 0, 0.5, 0.25], ["Si", "4e", 0, 0, 0.3684]]}}, "values": {"volume_Å3_per_atom": 16.83, "density_g_per_cm3": 7.86, "formation_energy_eV_per_atom": -0.957, "band_gap_eV": 0.0, "magnetic_order": "ferromagnetic", "net_spin_moment_μB_per_formula_unit": 1.0, "largest_atomic_spin_moment_μB": 0.8}, "measured": ["Measured at an unlisted temperature: a = 4.185 Å and c = 9.794 Å (Lejay et al., Journal of Crystal Growth 130, 238, 1993; COD 1527725). The relaxed volume is 1.9% smaller. In the measured cell, the relaxed fractional coordinates put every atom within 0.04 Å of its measured place."], "notes_on_the_results": {"notes": ["Relaxed CeRu₂Si₂: space group I4/mmm, 5 atoms in the primitive cell, 16.83 Å³ per atom, 7.86 g/cm³", "Neighbours: Ce has 8 Ru at 3.19 Å and 8 Si at 3.23 Å [2 more Si at 3.52 Å]. Ru has 4 Si at 2.37 Å, 4 Ru at 2.96 Å and 4 Ce at 3.19 Å. Si has 4 Ru at 2.37 Å, 1 Si at 2.60 Å and 4 Ce at 3.23 Å [1 more Ce at 3.52 Å].", "Formation energy: −0.957 eV per atom, from fcc Ce (space group Fm-3m), hcp Ru (space group P6_3/mmc) and Si (space group Fd-3m).", "Magnetism: ferromagnetic, with a net moment of 1.00 μB per formula unit (μ₀M = 0.138 T). The moments within atomic spheres, whose radii are about 0.4 of each atom's shortest bond and so grow with it, are Ce 0.80 μB.", "This is the lowest state found from six collinear starts. On the structure relaxed from parallel spins, rougher runs with fewer k-points give the states these energies in meV per Ce, by the share of Ce–Ce pairs that are opposed: parallel, 0; none at 4.18 Å and all at 5.65 Å, +16.1; all at 4.18 Å and half at 5.65 Å, +17.8; no moments, +86. With the full k-points, and relaxed only where that promised a gain, the best other state lies 19.3 meV per Ce higher.", "Band gap (SCAN): none, so it is a metal. The density of states at the Fermi level, averaged over about 0.1 eV, is 0.78 per eV per atom. Its spin polarisation is 45%, in favour of the majority spin."]}, "run_times": {"this_calculation": ["VASP, SCAN single point, 7 runs: from 61 s (5 atoms, 75 k-points, spin-polarised, light settings) to 1.8 h (20 atoms, 72 k-points, spin-polarised, light settings) on 4 vCPUs, summing to 2.2 h.", "VASP, SCAN single point, 2 runs (10 atoms, spin-polarised): 12 min (256 k-points) and 32 min (144 k-points, light settings) on 16 vCPUs.", "The learned potential PET-OMat, finite-difference Hessian to precondition DFT's relaxation (5 atoms): 9 s on 4 vCPUs (AMD EPYC).", "VASP, SCAN relaxation (5 atoms, 245 k-points, spin-polarised, 4 steps): 3.5 min on 16 vCPUs (Intel Xeon).", "VASP, SCAN single point with band energies (5 atoms, 512 k-points, bands at 153 k-points, spin-polarised): 4.4 min on 16 vCPUs (Intel Xeon).", "Together these used 23 vCPU-hours."]}}